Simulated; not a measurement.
{"formula": "Sr2CaWO6", "space_group": "C2/m", "property": "electric field gradients and quadrupole couplings", "method": {"name": "r²SCAN", "program": "dft", "known_error": "In our tests on 74 crystals, 83 quadrupole couplings of various elements lay typically 10% from the measured ones, and within 25% four times in five, though small ones can be far off."}, "notes": ["The gradients are for atoms at rest. Vzz is the tensor's principal value of largest size. A coupling is the size of eQVzz/h, for the isotope's tabulated quadrupole moment Q (Stone, IAEA, INDC(NDS)-0833, 2021). A site's number counts its element's sites in the structure's order.", "Spin–orbit coupling is left out, which can move the gradients at and beside W. In our tests it moved some heavy elements' by next to nothing, and Bi's in Bi₂Se₃ by over half.", "We haven't compared a gradient at W with measurement, so the known error doesn't cover it.", "The remaining notes are on the crystal's structure and ground state.", "In a wide-gap oxide of Ti, V, Nb, Ta, Mo or W, the gap in r²SCAN is typically 0 to 15% below the measured edge of absorption, by our tests."], "caution": "Some of these results are doubtful; see the notes after them.", "values": {"sites": {"Sr": {"Vzz_1e21_V_per_m2": -5.1, "asymmetry": 0.61, "isotope": "87Sr", "quadrupole_coupling_size_MHz": 37.6, "highest_NQR_line_MHz": 6.07}, "Ca": {"Vzz_1e21_V_per_m2": -1.37, "asymmetry": 0.07, "isotope": "43Ca", "quadrupole_coupling_size_MHz": 1.35, "highest_NQR_line_MHz": 0.289}, "W": {"Vzz_1e21_V_per_m2": 2.99, "asymmetry": 0.91}, "O1": {"Vzz_1e21_V_per_m2": -1.2, "asymmetry": 0.39, "Vzz_axis": "at 81° to its shortest bond (to W)", "isotope": "17O", "quadrupole_coupling_size_MHz": 0.741, "highest_NQR_line_MHz": 0.216}, "O2": {"Vzz_1e21_V_per_m2": 0.68, "asymmetry": 0.88, "Vzz_axis": "at 58° to its shortest bond (to W)", "isotope": "17O", "quadrupole_coupling_size_MHz": 0.421, "highest_NQR_line_MHz": 0.114}}}, "structure": {"cell": {"a": 9.969, "b": 5.79, "c": 5.857, "beta": 124.79}, "sites": [["Sr", "4i", 0.2473, 0, 0.7343], ["Ca", "2a", 0, 0, 0], ["W", "2d", 0, 0.5, 0.5], ["O", "4i", 0.2752, 0, 0.1858], ["O", "8j", 0.0503, 0.267, 0.3253]], "relaxed_in": "r²SCAN", "starting_structure": "a calculated one from the Alexandria database"}, "ground_state": {"method": "r²SCAN", "program": "dft", "energy_above_hull_meV_per_atom": 10, "magnetic_order": "none"}, "notes_on_the_results": {"notes": ["By Löwdin's projections, O1's p orbital along the axis of Vzz holds 1.67 electrons, and the two across it 1.65 each on average; O2's p orbital along the axis of Vzz holds 1.65 electrons, and the two across it 1.66 each on average. These counts move charge from anions to cations, so they compare only between sites with like neighbours, and to about 0.03 electron. In our tests an imbalance of under 0.2 electron followed the gradient poorly.", "Where the asymmetry is near 1, Vzz's sign and axis say little.", "The remaining notes are on the crystal's structure and ground state.", "The crystal lies 10 meV per atom above another structure of this formula, a measured one (COD 2104688) in space group P2_1/c."]}, "run_times": {"this_property": ["r²SCAN single point with electric field gradients (10 atoms, 300 k-points): 9 s on 4 vCPUs (AMD EPYC).", "r²SCAN single point (10 atoms, 300 k-points): 14 s on 4 vCPUs (AMD EPYC).", "Together these used 92 vCPU-seconds."]}}